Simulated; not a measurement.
{"formula": "Ba6RhAu2S", "space_group": "R3", "property": "Mössbauer parameters", "of": {"nucleus": "197Au"}, "method": {"name": "r²SCAN", "program": "dft", "known_error": "Those of linear gold(I) were 11 to 38% too small, and those of square-planar gold(III) up to 1.9 mm/s off, most of all where the measured one is near zero."}, "notes": ["Spin–orbit coupling is left out, which can move the gradients at and beside Au. In our tests it moved some heavy elements' by next to nothing, and Bi's in Bi₂Se₃ by over half.", "The line was fitted to shifts from −1.47 to +2.45 mm/s, so one outside that range may be further off."], "structure": {"cell": {"a": 7.971, "c": 22.471}, "sites": [["Ba", "9b", 0.0034, 0.6357, 0], ["Ba", "9b", 0.0132, 0.3728, 0.4956], ["Rh", "3a", 0, 0, 0.7409], ["Au", "3a", 0, 0, 0.4319], ["Au", "3a", 0, 0, 0.929], ["S", "3a", 0, 0, 0.2419]], "relaxed_in": "r²SCAN", "starting_structure": "a calculated one from the Alexandria database"}, "values": {"sites": {"Au1": {"isomer_shift_mm_per_s": null, "quadrupole_splitting_mm_per_s": -0.79, "Vzz_1e21_V_per_m2": -7.42, "asymmetry": 0, "Vzz_axis": "along c"}, "Au2": {"isomer_shift_mm_per_s": null, "quadrupole_splitting_mm_per_s": -0.99, "Vzz_1e21_V_per_m2": -9.33, "asymmetry": 0, "Vzz_axis": "along c"}}}, "ground_state": {"method": "r²SCAN", "program": "dft", "energy_above_hull_meV_per_atom": 88, "magnetic_order": "none"}, "notes_on_the_results": {"notes": ["The parameters are for atoms at rest. Velocities are for the γ ray of 77.3 keV. The splitting has the sign of eQVzz, for the ground level's tabulated quadrupole moment Q of +547 mb (Stone, IAEA, INDC(NDS)-0833, 2021). A site's number counts its element's sites in the structure's order.", "At Au1 the isomer shift comes out as +8.45 mm/s.", "At Au2 the isomer shift comes out as +8.28 mm/s.", "By Löwdin's projections in the DFT code, Au1's d orbitals hold 9.72 electrons, and dxy + dx²−y² − (dxz + dyz)/2 − dz² is −0.01, with z along the axis of Vzz; Au2's d orbitals hold 9.73 electrons, and dxy + dx²−y² − (dxz + dyz)/2 − dz² is 0.00, with z along the axis of Vzz. These counts move charge from anions to cations, so they compare only between sites with like neighbours, and to about 0.03 electron. A positive imbalance makes Vzz more positive, but uneven p orbitals, which aren't counted, often outweigh it.", "The isomer shift is against a source in Pt, from the density at the nucleus by a straight line that is fitted to the measured shifts of 12 sites. It misses those by nearly a fifth of their range, so the shift isn't given as a value."]}, "run_times": {"this_property": ["r²SCAN single point with electric field gradients (10 atoms, 11×11×11 k-mesh): 1.8 min on 16 vCPUs (Intel Xeon).", "r²SCAN single point with electric field gradients on a coarser k-mesh as a check (10 atoms, 448 k-points): 83 s on 4 vCPUs (Intel Xeon).", "r²SCAN single point (10 atoms, 245 k-points): 24 s on 16 vCPUs (AMD EPYC).", "Together these used 41 vCPU-minutes."]}}